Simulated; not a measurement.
{"series": "2 F at the O vacancy of amorphous HfO₂ in a stack of amorphous HfO₂ on amorphous InGa₃Zn₂O₈, by its depth at interface 1, amorphous InGa₃Zn₂O₈ under amorphous HfO₂", "what_changes": "its depth, and with it the local bonds and strain, which differ from site to site", "about": "These values are gathered from the members' own records, and the series may have further members that aren't given here. A pair of members is compared in the methods that have both. The methods disagree on it if two put it in opposite orders, each by more than any stated margin, and it's otherwise too close to tell if one is within that margin. Signs are counted likewise. A percentage is null where the mean size is within the margin. Agreement between methods doesn't show that they're right.", "quantities": [{"quantity": "the binding energy against the free atoms or radicals, in eV, with the Fermi level at mid-gap in amorphous InGa₃Zn₂O₈", "methods_and_checks": ["Plane-wave PAW DFT, with waves that fade out about a cutoff of 510 eV and end at 561, the one k-point (¼, ¼, ¼) and 0.01 eV of Gaussian smearing. The meta-GGA r²SCAN and the screened hybrid HSE06 each relaxed all the atoms, at a fixed lattice. The learned potential PET-MAD proposed the forms. Each defect is in its lowest held charge, and a group such as OH is whole unless a note says otherwise. A layer's band edges are calculated apart, in the same functional on a k-mesh, and lined up by the potential at its inner atoms. They are the bulk material's, and lack a thin layer's confinement, though a monolayer's are those of the lone sheet. A crystal's have r²SCAN's shift from spin–orbit coupling, which nothing else has, and a glass's lie in the tails of its bands. Against 10 measured activation energies of H₂'s reaction with dangling bonds and of the H's loss, with zero-point terms, HSE06 was 0.35 eV off on average (16% of their size). That missed our marks, but beat predicting no change between like cases. The others' mean misses were: HISS 0.36 eV (17%), r²SCAN 0.39 eV (18%). At the Si and Ge of a channel, its barriers counted from H₂ in the gas were on average 0.33 eV too low (21%), and its energies to free an H atom 0.48 eV too high (18%). Some of the measured barriers count from H₂ dissolved in the oxide, which could move that first error by 0.1 eV (6%) either way. Those are all in Si, SiGe, SiC or SiO₂, and no other material's, passivant's or step's energy was checked. r²SCAN's anharmonic X–H stretches were on average 2.6% from 12 measured ones, some of them on free surfaces. That failed our check, as it did no better between like cases than predicting no change. Against 10 measured levels of dangling bonds at Si and SiC under SiO₂, HSE06 was 0.58 eV off on average (28% of the gap). That failed our check, as it did no better between like cases than predicting no change. On Si its +1/0 levels were on average 0.31 eV too low (28%), and its 0/−1 levels 0.13 eV too high (12%). On SiC those of a C adatom over a second-layer C, which may not be the measured centre, were 2.01 eV too high (62%). Against 46 measured levels of main-group defects in bulk crystals, placed in the middle of such stacks' channels, HSE06 gave a value for 43, and was 0.13 eV off on average (7% of the gap). That missed our marks, but beat predicting no change between like cases. Against 24 measured levels of transition metals placed likewise, HSE06 was 0.18 eV off on average (13% of the gap). That passed our check. Against 9 measured levels in insulators, which are less surely assigned, HSE06 gave a value for 7, and was 0.54 eV off on average (8% of the insulator's calculated gap), mostly too low. That missed our marks, but beat predicting no change between like cases. Against 36 measured valence offsets at insulators, HSE06 was 0.73 eV off on average (36% of their size), mostly too low. That missed our marks, but beat predicting no change between like cases. HSE06's isotropic hyperfine couplings were a median of 22% from 9 measured ones. That missed our marks, but beat predicting no change between like cases."]}, {"quantity": "the energy that passivation takes up, in eV, with atoms exchanged with their elements and the Fermi level at mid-gap in amorphous InGa₃Zn₂O₈", "methods_and_checks": ["Plane-wave PAW DFT, with waves that fade out about a cutoff of 510 eV and end at 561, the one k-point (¼, ¼, ¼) and 0.01 eV of Gaussian smearing. The meta-GGA r²SCAN and the screened hybrid HSE06 each relaxed all the atoms, at a fixed lattice. The learned potential PET-MAD proposed the forms. Each defect is in its lowest held charge, and a group such as OH is whole unless a note says otherwise. A layer's band edges are calculated apart, in the same functional on a k-mesh, and lined up by the potential at its inner atoms. They are the bulk material's, and lack a thin layer's confinement, though a monolayer's are those of the lone sheet. A crystal's have r²SCAN's shift from spin–orbit coupling, which nothing else has, and a glass's lie in the tails of its bands. Against 10 measured activation energies of H₂'s reaction with dangling bonds and of the H's loss, with zero-point terms, HSE06 was 0.35 eV off on average (16% of their size). That missed our marks, but beat predicting no change between like cases. The others' mean misses were: HISS 0.36 eV (17%), r²SCAN 0.39 eV (18%). At the Si and Ge of a channel, its barriers counted from H₂ in the gas were on average 0.33 eV too low (21%), and its energies to free an H atom 0.48 eV too high (18%). Some of the measured barriers count from H₂ dissolved in the oxide, which could move that first error by 0.1 eV (6%) either way. Those are all in Si, SiGe, SiC or SiO₂, and no other material's, passivant's or step's energy was checked. r²SCAN's anharmonic X–H stretches were on average 2.6% from 12 measured ones, some of them on free surfaces. That failed our check, as it did no better between like cases than predicting no change. Against 10 measured levels of dangling bonds at Si and SiC under SiO₂, HSE06 was 0.58 eV off on average (28% of the gap). That failed our check, as it did no better between like cases than predicting no change. On Si its +1/0 levels were on average 0.31 eV too low (28%), and its 0/−1 levels 0.13 eV too high (12%). On SiC those of a C adatom over a second-layer C, which may not be the measured centre, were 2.01 eV too high (62%). Against 46 measured levels of main-group defects in bulk crystals, placed in the middle of such stacks' channels, HSE06 gave a value for 43, and was 0.13 eV off on average (7% of the gap). That missed our marks, but beat predicting no change between like cases. Against 24 measured levels of transition metals placed likewise, HSE06 was 0.18 eV off on average (13% of the gap). That passed our check. Against 9 measured levels in insulators, which are less surely assigned, HSE06 gave a value for 7, and was 0.54 eV off on average (8% of the insulator's calculated gap), mostly too low. That missed our marks, but beat predicting no change between like cases. Against 36 measured valence offsets at insulators, HSE06 was 0.73 eV off on average (36% of their size), mostly too low. That missed our marks, but beat predicting no change between like cases. HSE06's isotropic hyperfine couplings were a median of 22% from 9 measured ones. That missed our marks, but beat predicting no change between like cases."]}, {"quantity": "the level +2/+1 with the passivant, in eV over the valence edge of amorphous InGa₃Zn₂O₈", "methods_and_checks": ["Plane-wave PAW DFT, with waves that fade out about a cutoff of 510 eV and end at 561, the one k-point (¼, ¼, ¼) and 0.01 eV of Gaussian smearing. The meta-GGA r²SCAN and the screened hybrid HSE06 each relaxed all the atoms, at a fixed lattice. The learned potential PET-MAD proposed the forms. Each defect is in its lowest held charge, and a group such as OH is whole unless a note says otherwise. A layer's band edges are calculated apart, in the same functional on a k-mesh, and lined up by the potential at its inner atoms. They are the bulk material's, and lack a thin layer's confinement, though a monolayer's are those of the lone sheet. A crystal's have r²SCAN's shift from spin–orbit coupling, which nothing else has, and a glass's lie in the tails of its bands. Against 10 measured activation energies of H₂'s reaction with dangling bonds and of the H's loss, with zero-point terms, HSE06 was 0.35 eV off on average (16% of their size). That missed our marks, but beat predicting no change between like cases. The others' mean misses were: HISS 0.36 eV (17%), r²SCAN 0.39 eV (18%). At the Si and Ge of a channel, its barriers counted from H₂ in the gas were on average 0.33 eV too low (21%), and its energies to free an H atom 0.48 eV too high (18%). Some of the measured barriers count from H₂ dissolved in the oxide, which could move that first error by 0.1 eV (6%) either way. Those are all in Si, SiGe, SiC or SiO₂, and no other material's, passivant's or step's energy was checked. r²SCAN's anharmonic X–H stretches were on average 2.6% from 12 measured ones, some of them on free surfaces. That failed our check, as it did no better between like cases than predicting no change. Against 10 measured levels of dangling bonds at Si and SiC under SiO₂, HSE06 was 0.58 eV off on average (28% of the gap). That failed our check, as it did no better between like cases than predicting no change. On Si its +1/0 levels were on average 0.31 eV too low (28%), and its 0/−1 levels 0.13 eV too high (12%). On SiC those of a C adatom over a second-layer C, which may not be the measured centre, were 2.01 eV too high (62%). Against 46 measured levels of main-group defects in bulk crystals, placed in the middle of such stacks' channels, HSE06 gave a value for 43, and was 0.13 eV off on average (7% of the gap). That missed our marks, but beat predicting no change between like cases. Against 24 measured levels of transition metals placed likewise, HSE06 was 0.18 eV off on average (13% of the gap). That passed our check. Against 9 measured levels in insulators, which are less surely assigned, HSE06 gave a value for 7, and was 0.54 eV off on average (8% of the insulator's calculated gap), mostly too low. That missed our marks, but beat predicting no change between like cases. Against 36 measured valence offsets at insulators, HSE06 was 0.73 eV off on average (36% of their size), mostly too low. That missed our marks, but beat predicting no change between like cases. HSE06's isotropic hyperfine couplings were a median of 22% from 9 measured ones. That missed our marks, but beat predicting no change between like cases."], "members": [{"member": "at a depth of 1.0 Å (O210, which was bonded to three Hf)", "note": "In HSE06 these two charges are never the lowest together. Bare: In HSE06 these atoms have left their sites in the clean stack, by up to 2.1 Å: in charge +2, Zn51 and Hf161. The energies and levels of such a charge include that rearrangement. With the passivant: In HSE06's charge +2 the stack's own anions have bonded to each other (O63–O259), which takes two holes. A level that makes such a bond may be the stack's own, and the search reaches it beside only some defects.", "HSE06": 1.82, "HISS": 2.42, "TASK": 0.53, "r²SCAN": 0.61}, {"member": "at a depth of 2.0 Å (O193, which was bonded to three Hf and one Zn)", "note": "In HSE06 these two charges are never the lowest together. Bare: In HSE06's charge +2 the stack has rebonded well beyond the defect, and an atom over 5 Å away has moved by over 1 Å. Its energy and levels include that rearrangement. With the passivant: In HSE06's charge +2 the stack has rebonded well beyond the defect, and an atom over 5 Å away has moved by over 1 Å. Its energy and levels include that rearrangement. With the passivant: In HSE06's charge +2 the stack's own anions have bonded to each other (O97–O187), which takes two holes. A level that makes such a bond may be the stack's own, and the search reaches it beside only some defects.", "HSE06": 2.05, "HISS": 2.65, "TASK": 0.79, "r²SCAN": 0.9}], "agreement": {"margin": 0.05, "HISS against HSE06": {"on_each_member's_sign": {"agree": 2, "disagree": 0}, "on_each_pair's_order": {"agree": 1, "disagree": 0}, "mean_difference": 0.6, "mean_absolute_difference_as_percent_of_the_mean_size": 31.0, "mean_absolute_difference_in_changes_between_members_as_percent_of_their_mean_size": 0.0}, "TASK against HSE06": {"on_each_member's_sign": {"agree": 2, "disagree": 0}, "on_each_pair's_order": {"agree": 1, "disagree": 0}, "mean_difference": -1.27, "mean_absolute_difference_as_percent_of_the_mean_size": 65.9, "mean_absolute_difference_in_changes_between_members_as_percent_of_their_mean_size": 13.0}, "r²SCAN against HSE06": {"on_each_member's_sign": {"agree": 2, "disagree": 0}, "on_each_pair's_order": {"agree": 1, "disagree": 0}, "mean_difference": -1.18, "mean_absolute_difference_as_percent_of_the_mean_size": 61.0, "mean_absolute_difference_in_changes_between_members_as_percent_of_their_mean_size": 26.1}}}, {"quantity": "the level +2/0 with the passivant, in eV over the valence edge of amorphous InGa₃Zn₂O₈", "methods_and_checks": ["Plane-wave PAW DFT, with waves that fade out about a cutoff of 510 eV and end at 561, the one k-point (¼, ¼, ¼) and 0.01 eV of Gaussian smearing. The meta-GGA r²SCAN and the screened hybrid HSE06 each relaxed all the atoms, at a fixed lattice. The learned potential PET-MAD proposed the forms. Each defect is in its lowest held charge, and a group such as OH is whole unless a note says otherwise. A layer's band edges are calculated apart, in the same functional on a k-mesh, and lined up by the potential at its inner atoms. They are the bulk material's, and lack a thin layer's confinement, though a monolayer's are those of the lone sheet. A crystal's have r²SCAN's shift from spin–orbit coupling, which nothing else has, and a glass's lie in the tails of its bands. Against 10 measured activation energies of H₂'s reaction with dangling bonds and of the H's loss, with zero-point terms, HSE06 was 0.35 eV off on average (16% of their size). That missed our marks, but beat predicting no change between like cases. The others' mean misses were: HISS 0.36 eV (17%), r²SCAN 0.39 eV (18%). At the Si and Ge of a channel, its barriers counted from H₂ in the gas were on average 0.33 eV too low (21%), and its energies to free an H atom 0.48 eV too high (18%). Some of the measured barriers count from H₂ dissolved in the oxide, which could move that first error by 0.1 eV (6%) either way. Those are all in Si, SiGe, SiC or SiO₂, and no other material's, passivant's or step's energy was checked. r²SCAN's anharmonic X–H stretches were on average 2.6% from 12 measured ones, some of them on free surfaces. That failed our check, as it did no better between like cases than predicting no change. Against 10 measured levels of dangling bonds at Si and SiC under SiO₂, HSE06 was 0.58 eV off on average (28% of the gap). That failed our check, as it did no better between like cases than predicting no change. On Si its +1/0 levels were on average 0.31 eV too low (28%), and its 0/−1 levels 0.13 eV too high (12%). On SiC those of a C adatom over a second-layer C, which may not be the measured centre, were 2.01 eV too high (62%). Against 46 measured levels of main-group defects in bulk crystals, placed in the middle of such stacks' channels, HSE06 gave a value for 43, and was 0.13 eV off on average (7% of the gap). That missed our marks, but beat predicting no change between like cases. Against 24 measured levels of transition metals placed likewise, HSE06 was 0.18 eV off on average (13% of the gap). That passed our check. Against 9 measured levels in insulators, which are less surely assigned, HSE06 gave a value for 7, and was 0.54 eV off on average (8% of the insulator's calculated gap), mostly too low. That missed our marks, but beat predicting no change between like cases. Against 36 measured valence offsets at insulators, HSE06 was 0.73 eV off on average (36% of their size), mostly too low. That missed our marks, but beat predicting no change between like cases. HSE06's isotropic hyperfine couplings were a median of 22% from 9 measured ones. That missed our marks, but beat predicting no change between like cases."], "members": [{"member": "at a depth of 1.0 Å (O210, which was bonded to three Hf)", "note": "Bare: In HSE06 these atoms have left their sites in the clean stack, by up to 2.1 Å: in charge +2, Zn51 and Hf161. The energies and levels of such a charge include that rearrangement. With the passivant: In HSE06's charge +2 the stack's own anions have bonded to each other (O63–O259), which takes two holes. A level that makes such a bond may be the stack's own, and the search reaches it beside only some defects.", "HSE06": 1.04, "HISS": 1.45, "TASK": -0.1, "r²SCAN": 0.12}, {"member": "at a depth of 2.0 Å (O193, which was bonded to three Hf and one Zn)", "note": "Bare: In HSE06's charge +2 the stack has rebonded well beyond the defect, and an atom over 5 Å away has moved by over 1 Å. Its energy and levels include that rearrangement. With the passivant: In HSE06's charge +2 the stack has rebonded well beyond the defect, and an atom over 5 Å away has moved by over 1 Å. Its energy and levels include that rearrangement. With the passivant: In HSE06's charge +2 the stack's own anions have bonded to each other (O97–O187), which takes two holes. A level that makes such a bond may be the stack's own, and the search reaches it beside only some defects.", "HSE06": 1.74, "HISS": 2.26, "TASK": 0.61, "r²SCAN": 0.77}], "agreement": {"margin": 0.05, "HISS against HSE06": {"on_each_member's_sign": {"agree": 2, "disagree": 0}, "on_each_pair's_order": {"agree": 1, "disagree": 0}, "mean_difference": 0.465, "mean_absolute_difference_as_percent_of_the_mean_size": 33.5, "mean_absolute_difference_in_changes_between_members_as_percent_of_their_mean_size": 15.7}, "TASK against HSE06": {"on_each_member's_sign": {"agree": 1, "disagree": 1}, "on_each_pair's_order": {"agree": 1, "disagree": 0}, "mean_difference": -1.14, "mean_absolute_difference_as_percent_of_the_mean_size": 81.7, "mean_absolute_difference_in_changes_between_members_as_percent_of_their_mean_size": 1.4}, "r²SCAN against HSE06": {"on_each_member's_sign": {"agree": 2, "disagree": 0}, "on_each_pair's_order": {"agree": 1, "disagree": 0}, "mean_difference": -0.945, "mean_absolute_difference_as_percent_of_the_mean_size": 68.0, "mean_absolute_difference_in_changes_between_members_as_percent_of_their_mean_size": 7.1}}}, {"quantity": "the level +1/0 with the passivant, in eV over the valence edge of amorphous InGa₃Zn₂O₈", "methods_and_checks": ["Plane-wave PAW DFT, with waves that fade out about a cutoff of 510 eV and end at 561, the one k-point (¼, ¼, ¼) and 0.01 eV of Gaussian smearing. The meta-GGA r²SCAN and the screened hybrid HSE06 each relaxed all the atoms, at a fixed lattice. The learned potential PET-MAD proposed the forms. Each defect is in its lowest held charge, and a group such as OH is whole unless a note says otherwise. A layer's band edges are calculated apart, in the same functional on a k-mesh, and lined up by the potential at its inner atoms. They are the bulk material's, and lack a thin layer's confinement, though a monolayer's are those of the lone sheet. A crystal's have r²SCAN's shift from spin–orbit coupling, which nothing else has, and a glass's lie in the tails of its bands. Against 10 measured activation energies of H₂'s reaction with dangling bonds and of the H's loss, with zero-point terms, HSE06 was 0.35 eV off on average (16% of their size). That missed our marks, but beat predicting no change between like cases. The others' mean misses were: HISS 0.36 eV (17%), r²SCAN 0.39 eV (18%). At the Si and Ge of a channel, its barriers counted from H₂ in the gas were on average 0.33 eV too low (21%), and its energies to free an H atom 0.48 eV too high (18%). Some of the measured barriers count from H₂ dissolved in the oxide, which could move that first error by 0.1 eV (6%) either way. Those are all in Si, SiGe, SiC or SiO₂, and no other material's, passivant's or step's energy was checked. r²SCAN's anharmonic X–H stretches were on average 2.6% from 12 measured ones, some of them on free surfaces. That failed our check, as it did no better between like cases than predicting no change. Against 10 measured levels of dangling bonds at Si and SiC under SiO₂, HSE06 was 0.58 eV off on average (28% of the gap). That failed our check, as it did no better between like cases than predicting no change. On Si its +1/0 levels were on average 0.31 eV too low (28%), and its 0/−1 levels 0.13 eV too high (12%). On SiC those of a C adatom over a second-layer C, which may not be the measured centre, were 2.01 eV too high (62%). Against 46 measured levels of main-group defects in bulk crystals, placed in the middle of such stacks' channels, HSE06 gave a value for 43, and was 0.13 eV off on average (7% of the gap). That missed our marks, but beat predicting no change between like cases. Against 24 measured levels of transition metals placed likewise, HSE06 was 0.18 eV off on average (13% of the gap). That passed our check. Against 9 measured levels in insulators, which are less surely assigned, HSE06 gave a value for 7, and was 0.54 eV off on average (8% of the insulator's calculated gap), mostly too low. That missed our marks, but beat predicting no change between like cases. Against 36 measured valence offsets at insulators, HSE06 was 0.73 eV off on average (36% of their size), mostly too low. That missed our marks, but beat predicting no change between like cases. HSE06's isotropic hyperfine couplings were a median of 22% from 9 measured ones. That missed our marks, but beat predicting no change between like cases."], "members": [{"member": "at a depth of 1.0 Å (O210, which was bonded to three Hf)", "note": "In HSE06 these two charges are never the lowest together. Bare: In HSE06 these atoms have left their sites in the clean stack, by up to 2.1 Å: in charge +2, Zn51 and Hf161. The energies and levels of such a charge include that rearrangement. With the passivant: In HSE06's charge +2 the stack's own anions have bonded to each other (O63–O259), which takes two holes. A level that makes such a bond may be the stack's own, and the search reaches it beside only some defects.", "HSE06": 0.25, "HISS": 0.48, "TASK": -0.73, "r²SCAN": -0.36}, {"member": "at a depth of 2.0 Å (O193, which was bonded to three Hf and one Zn)", "note": "In HSE06 these two charges are never the lowest together. Bare: In HSE06's charge +2 the stack has rebonded well beyond the defect, and an atom over 5 Å away has moved by over 1 Å. Its energy and levels include that rearrangement. With the passivant: In HSE06's charge +2 the stack has rebonded well beyond the defect, and an atom over 5 Å away has moved by over 1 Å. Its energy and levels include that rearrangement. With the passivant: In HSE06's charge +2 the stack's own anions have bonded to each other (O97–O187), which takes two holes. A level that makes such a bond may be the stack's own, and the search reaches it beside only some defects.", "HSE06": 1.44, "HISS": 1.87, "TASK": 0.43, "r²SCAN": 0.65}], "agreement": {"margin": 0.05, "HISS against HSE06": {"on_each_member's_sign": {"agree": 2, "disagree": 0}, "on_each_pair's_order": {"agree": 1, "disagree": 0}, "mean_difference": 0.33, "mean_absolute_difference_as_percent_of_the_mean_size": 39.1, "mean_absolute_difference_in_changes_between_members_as_percent_of_their_mean_size": 16.8}, "TASK against HSE06": {"on_each_member's_sign": {"agree": 1, "disagree": 1}, "on_each_pair's_order": {"agree": 1, "disagree": 0}, "mean_difference": -0.995, "mean_absolute_difference_as_percent_of_the_mean_size": 117.8, "mean_absolute_difference_in_changes_between_members_as_percent_of_their_mean_size": 2.5}, "r²SCAN against HSE06": {"on_each_member's_sign": {"agree": 1, "disagree": 1}, "on_each_pair's_order": {"agree": 1, "disagree": 0}, "mean_difference": -0.7, "mean_absolute_difference_as_percent_of_the_mean_size": 82.8, "mean_absolute_difference_in_changes_between_members_as_percent_of_their_mean_size": 15.1}}}]}